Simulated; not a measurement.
{"formula": "AgCuNiF6", "space_group": "P-31c", "property": "effective masses", "method": {"name": "r²SCAN+U without spin–orbit coupling or phonons, as the bare bands' conductivity masses, averaged over each edge's carriers at 300 K", "program": "The DFT code and BoltzTraP2 26.3.1"}, "notes": ["A carrier's mass is the harmonic mean over directions.", "The distance to the next band is the least at one k-point, among the states within 0.1 eV of the edge.", "The moments are held in their order, which a real crystal may have lost at 300 K. Another order, even of nearly the same energy, can halve or double a heavy mass.", "Values are capped at 50 mₑ. A heavier mass is only rough, and the interpolation's noise can make it far too light.", "These masses can depend strongly on the U, and with the same U two codes differed by a quarter in one of our tests. Real carriers in such a crystal may hop as small polarons, which are left out.", "Coordinates of k are in the reciprocal axes of the conventional cell.", "The remaining notes are on the crystal's structure and ground state.", "r²SCAN+U can choose the wrong magnetic order, or give one to a crystal that really has none."], "caution": "Some of these results are doubtful; see the notes after them.", "structure": {"cell": {"a": 5.161, "c": 9.951}, "sites": [["Ag", "2b", 0, 0, 0], ["Cu", "2c", "1/3", "2/3", 0.25], ["Ni", "2d", "2/3", "1/3", 0.25], ["F", "12i", 0.0119, 0.3659, 0.1432]], "relaxed_in": "r²SCAN+U (U = 2.4 eV on Ni)", "starting_structure": "a calculated one from the Alexandria database"}, "values": {"electron_mass_mₑ": 6.8, "electron_masses_by_direction_mₑ": {"in the ab plane": 4.6, "along c": "over 50"}, "electron_density_of_states_mass_mₑ": 9.8, "effective_density_of_conduction_states_at_300_K_per_cm3": 7.7e+20, "conduction_bottom_at": "near k = (0.33, 0.33, 0.09)", "distance_to_the_next_conduction_band_of_its_spin_eV": 0.11, "hole_mass_mₑ": 5.3, "hole_masses_by_direction_mₑ": {"in the ab plane": 7.3, "along c": 3.4}, "hole_density_of_states_mass_mₑ": 13, "effective_density_of_valence_states_at_300_K_per_cm3": 1.2e+21, "valence_top_at": "near k = (0.33, 0.33, 0.34)", "distance_to_the_next_valence_band_of_its_spin_eV": 0.0}, "ground_state": {"method": "r²SCAN+U", "program": "dft", "energy_above_hull_meV_per_atom": 17, "magnetic_order": "antiferromagnetic"}, "notes_on_the_results": {"notes": ["The conduction band comes within 0.02 eV of its bottom at a point near k = (0.33, 0.33, 0.34) too.", "Electrons, whose edge lies at a point near k = (0.33, 0.33, 0.09): 4.57 mₑ in the ab plane and 380 along c, with a harmonic mean of 6.81. Their band comes within 0.02 eV of that edge at a point near k = (0.33, 0.33, 0.34), where the gap counts as direct. Their density-of-states mass, with all bands and valleys, is 9.84 mₑ. At the edge's own wavevector, the next band of its spin lies 0.27 eV higher. Among the states within 0.1 eV of the edge, that vertical distance falls to about 0.11 eV.", "The gap of these bands, 0.43 eV, is well under HSE06's, 1.18, but HSE06 can overstate the gaps of such compounds, so either may be the nearer.", "The real crystal may be a metal, without these band edges.", "The remaining notes are on the crystal's structure and ground state.", "The crystal has moments on Cu, which has no U, and in our tests on such compounds the gap in r²SCAN+U was typically a third of HSE06's."], "on_the_method": {"known_error": "We have no test on magnets or on bands as narrow as its electrons' and holes', whose masses depend strongly on the functional and the U, and whose real carriers often hop as small polarons."}}, "run_times": {"this_property": ["r²SCAN+U single point with band energies, 6 runs (18 atoms, 196 k-points, spin-polarised): from 22 s (bands at 2 k-points) to 86 s (bands at 320 k-points) on 16 vCPUs (AMD EPYC), summing to 5.5 min.", "BoltzTraP2, band interpolation and Boltzmann transport (18 atoms, 12 bands, 302 irreducible k-points): 10 s on 4 vCPUs (AMD EPYC).", "Together these used 88 vCPU-minutes."]}}